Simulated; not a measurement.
{"formula": "CaMn4Si5O15", "space_group": "P-1", "property": "infrared spectrum", "method": {"name": "r²SCAN+U (U = 1.7 eV on Mn), from the harmonic vibrations at Γ and the Born charges, with those charges from Berry phases, and with the electronic permittivity in HSE06", "program": "dft", "known_error": "In our tests of r²SCAN on 200 measured infrared and Raman lines of 41 crystals, half of the frequencies were within 1.6% and nine in ten within 7%, soft ones worst, but no intensity was compared with a measurement; none of those tests was on a magnet."}, "notes": ["In our tests HSE06's electronic permittivity was 5% below the measured one in MnO, and 7 to 25% below PBEsol+U's in four oxides.", "By symmetry, the optical modes are 75Ag, seen in Raman spectra alone; and 72Au, seen in infrared spectra alone.", "Only a few kinds of bond are examined in naming a mode's motion, so it may also stretch others.", "The magnetic order has less symmetry than the atoms, and the modes are averaged over its domains, so any splitting that it causes is left out.", "The lines are at their harmonic, transverse frequencies. Stability away from Γ wasn't calculated. Intensities are areas, averaged over directions and for a mole of the formula as it's written. A relative one has the largest as 100, and is null where symmetry forbids the line. Only the main shares of the kinetic energy are given.", "The remaining notes are on the crystal's structure and ground state.", "In our tests on oxides of divalent Mn or Ni, the gap in r²SCAN with a U was mostly too narrow, by up to 1.8 eV.", "r²SCAN+U can choose the wrong magnetic order, or give one to a crystal that really has none."], "structure": {"cell": {"a": 6.721, "b": 7.724, "c": 11.846, "alpha": 105.5, "beta": 92.39, "gamma": 93.79}, "sites": [["Ca", "2i", 0.1348, 0.0464, 0.192], ["Mn", "2i", 0.299, 0.3051, 0.4781], ["Mn", "2i", 0.3126, 0.4924, 0.7708], ["Mn", "2i", 0.3752, 0.683, 0.0552], ["Mn", "2i", 0.4671, 0.8828, 0.3517], ["Si", "2i", 0.0026, 0.7794, 0.3748], ["Si", "2i", 0.1377, 0.2705, 0.9704], ["Si", "2i", 0.2087, 0.4616, 0.2389], ["Si", "2i", 0.2533, 0.7466, 0.5896], ["Si", "2i", 0.3446, 0.9268, 0.8459], ["O", "2i", 0.0165, 0.5795, 0.2794], ["O", "2i", 0.0532, 0.7431, 0.5045], ["O", "2i", 0.0816, 0.7422, 0.0879], ["O", "2i", 0.1316, 0.3177, 0.1131], ["O", "2i", 0.1577, 0.9298, 0.352], ["O", "2i", 0.1985, 0.0563, 0.9354], ["O", "2i", 0.1994, 0.8638, 0.7222], ["O", "2i", 0.2354, 0.2017, 0.6313], ["O", "2i", 0.2467, 0.3269, 0.317], ["O", "2i", 0.3071, 0.5525, 0.6003], ["O", "2i", 0.3093, 0.4007, 0.9359], ["O", "2i", 0.3861, 0.7524, 0.8893], ["O", "2i", 0.3949, 0.6005, 0.2314], ["O", "2i", 0.4409, 0.8436, 0.5407], ["O", "2i", 0.4622, 0.9545, 0.1769]], "relaxed_in": "r²SCAN+U (U = 1.7 eV on Mn)", "starting_structure": "a measured one from the Crystallography Open Database"}, "values": {"infrared_active_lines": 72, "strongest_line_cm-1": 938, "its_intensity_km_per_mol": 2077, "total_intensity_km_per_mol": 17437, "highest_polar_longitudinal_frequency_cm-1": 1128, "lines": [{"frequency_cm-1": 74, "symmetry": "Ag", "relative_intensity": null, "raman_active": true, "kinetic_energy": "Mn 54%, O 28%"}, {"frequency_cm-1": 85, "symmetry": "Au", "relative_intensity": 0, "raman_active": false, "kinetic_energy": "Mn 45%, O 34%"}, {"frequency_cm-1": 89, "symmetry": "Au", "relative_intensity": 1, "raman_active": false, "kinetic_energy": "Mn 65%, O 24%"}, {"frequency_cm-1": 93, "symmetry": "Ag", "relative_intensity": null, "raman_active": true, "kinetic_energy": "O 40%, Mn 36%, Si 16%"}, {"frequency_cm-1": 97, "symmetry": "Ag", "relative_intensity": null, "raman_active": true, "kinetic_energy": "Mn 57%, O 25%"}, {"frequency_cm-1": 109, "symmetry": "Ag", "relative_intensity": null, "raman_active": true, "kinetic_energy": "O 32%, Mn 31%, Ca 21%"}, {"frequency_cm-1": 111, "symmetry": "Au", "relative_intensity": 0, "raman_active": false, "kinetic_energy": "Mn 57%, O 29%"}, {"frequency_cm-1": 113, "symmetry": "Ag", "relative_intensity": null, "raman_active": true, "kinetic_energy": "Mn 44%, O 32%"}, {"frequency_cm-1": 120, "symmetry": "Au", "relative_intensity": 3, "raman_active": false, "kinetic_energy": "Mn 67%, O 20%"}, {"frequency_cm-1": 121, "symmetry": "Ag", "relative_intensity": null, "raman_active": true, "kinetic_energy": "Mn 41%, O 37%, Si 18%"}, {"frequency_cm-1": 129, "symmetry": "Ag", "relative_intensity": null, "raman_active": true, "kinetic_energy": "O 43%, Mn 41%"}, {"frequency_cm-1": 136, "symmetry": "Ag", "relative_intensity": null, "raman_active": true, "kinetic_energy": "Mn 56%, O 34%"}, {"frequency_cm-1": 136, "symmetry": "Au", "relative_intensity": 0, "raman_active": false, "kinetic_energy": "O 40%, Mn 34%, Ca 20%"}, {"frequency_cm-1": 138, "symmetry": "Ag", "relative_intensity": null, "raman_active": true, "kinetic_energy": "Mn 41%, O 35%"}, {"frequency_cm-1": 138, "symmetry": "Au", "relative_intensity": 8, "raman_active": false, "kinetic_energy": "Mn 41%, O 37%, Si 18%"}, {"frequency_cm-1": 142, "symmetry": "Au", "relative_intensity": 2, "raman_active": false, "kinetic_energy": "Mn 66%, O 21%"}, {"frequency_cm-1": 146, "symmetry": "Ag", "relative_intensity": null, "raman_active": true, "kinetic_energy": "Mn 56%, O 24%"}, {"frequency_cm-1": 148, "symmetry": "Au", "relative_intensity": 0, "raman_active": false, "kinetic_energy": "Mn 51%, O 27%, Ca 15%"}, {"frequency_cm-1": 151, "symmetry": "Ag", "relative_intensity": null, "raman_active": true, "kinetic_energy": "Mn 59%, O 28%"}, {"frequency_cm-1": 156, "symmetry": "Ag", "relative_intensity": null, "raman_active": true, "kinetic_energy": "O 59%, Mn 31%"}, {"frequency_cm-1": 157, "symmetry": "Au", "relative_intensity": 1, "raman_active": false, "kinetic_energy": "Mn 59%, O 30%"}, {"frequency_cm-1": 163, "symmetry": "Ag", "relative_intensity": null, "raman_active": true, "kinetic_energy": "Mn 48%, O 31%"}, {"frequency_cm-1": 164, "symmetry": "Au", "relative_intensity": 2, "raman_active": false, "kinetic_energy": "Mn 50%, O 31%, Ca 16%"}, {"frequency_cm-1": 166, "symmetry": "Ag", "relative_intensity": null, "raman_active": true, "kinetic_energy": "Mn 56%, O 26%"}, {"frequency_cm-1": 170, "symmetry": "Au", "relative_intensity": 2, "raman_active": false, "kinetic_energy": "O 41%, Mn 36%"}, {"frequency_cm-1": 174, "symmetry": "Ag", "relative_intensity": null, "raman_active": true, "kinetic_energy": "Mn 63%, O 22%"}, {"frequency_cm-1": 174, "symmetry": "Ag", "relative_intensity": null, "raman_active": true, "kinetic_energy": "O 55%, Mn 29%, Si 15%"}, {"frequency_cm-1": 176, "symmetry": "Au", "relative_intensity": 4, "raman_active": false, "kinetic_energy": "O 54%, Mn 32%"}, {"frequency_cm-1": 181, "symmetry": "Au", "relative_intensity": 1, "raman_active": false, "kinetic_energy": "Mn 38%, O 38%, Si 16%"}, {"frequency_cm-1": 184, "symmetry": "Ag", "relative_intensity": null, "raman_active": true, "kinetic_energy": "Mn 45%, O 30%"}, {"frequency_cm-1": 189, "symmetry": "Au", "relative_intensity": 2, "raman_active": false, "kinetic_energy": "Mn 45%, O 41%"}, {"frequency_cm-1": 192, "symmetry": "Ag", "relative_intensity": null, "raman_active": true, "kinetic_energy": "O 39%, Mn 37%"}, {"frequency_cm-1": 195, "symmetry": "Au", "relative_intensity": 3, "raman_active": false, "kinetic_energy": "O 52%, Mn 24%, Si 15%"}, {"frequency_cm-1": 202, "symmetry": "Au", "relative_intensity": 12, "raman_active": false, "kinetic_energy": "O 48%, Mn 24%, Si 16%"}, {"frequency_cm-1": 209, "symmetry": "Ag", "relative_intensity": null, "raman_active": true, "kinetic_energy": "O 61%, Mn 23%"}, {"frequency_cm-1": 212, "symmetry": "Au", "relative_intensity": 1, "raman_active": false, "kinetic_energy": "O 42%, Mn 38%"}, {"frequency_cm-1": 215, "symmetry": "Ag", "relative_intensity": null, "raman_active": true, "kinetic_energy": "Mn 42%, O 40%"}, {"frequency_cm-1": 217, "symmetry": "Ag", "relative_intensity": null, "raman_active": true, "kinetic_energy": "O 52%, Mn 35%"}, {"frequency_cm-1": 220, "symmetry": "Au", "relative_intensity": 3, "raman_active": false, "kinetic_energy": "O 56%, Mn 37%"}, {"frequency_cm-1": 224, "symmetry": "Au", "relative_intensity": 10, "raman_active": false, "kinetic_energy": "O 63%, Mn 26%"}, {"frequency_cm-1": 225, "symmetry": "Ag", "relative_intensity": null, "raman_active": true, "kinetic_energy": "O 62%, Mn 20%"}, {"frequency_cm-1": 226, "symmetry": "Au", "relative_intensity": 15, "raman_active": false, "kinetic_energy": "O 56%, Mn 20%"}, {"frequency_cm-1": 235, "symmetry": "Ag", "relative_intensity": null, "raman_active": true, "kinetic_energy": "O 34%, Mn 28%, Ca 24%"}, {"frequency_cm-1": 237, "symmetry": "Au", "relative_intensity": 3, "raman_active": false, "kinetic_energy": "O 71%, Mn 18%"}, {"frequency_cm-1": 244, "symmetry": "Ag", "relative_intensity": null, "raman_active": true, "kinetic_energy": "O 65%, Si 19%"}, {"frequency_cm-1": 245, "symmetry": "Ag", "relative_intensity": null, "raman_active": true, "kinetic_energy": "O 64%, Mn 23%"}, {"frequency_cm-1": 252, "symmetry": "Au", "relative_intensity": 12, "raman_active": false, "kinetic_energy": "O 56%, Mn 31%"}, {"frequency_cm-1": 256, "symmetry": "Au", "relative_intensity": 11, "raman_active": false, "kinetic_energy": "O 60%, Mn 24%"}, {"frequency_cm-1": 257, "symmetry": "Ag", "relative_intensity": null, "raman_active": true, "kinetic_energy": "O 77%"}, {"frequency_cm-1": 257, "symmetry": "Ag", "relative_intensity": null, "raman_active": true, "kinetic_energy": "O 58%, Ca 19%"}, {"frequency_cm-1": 260, "symmetry": "Ag", "relative_intensity": null, "raman_active": true, "kinetic_energy": "O 68%, Mn 24%"}, {"frequency_cm-1": 263, "symmetry": "Au", "relative_intensity": 5, "raman_active": false, "kinetic_energy": "O 60%, Ca 18%"}, {"frequency_cm-1": 271, "symmetry": "Au", "relative_intensity": 11, "raman_active": false, "kinetic_energy": "O 66%"}, {"frequency_cm-1": 273, "symmetry": "Ag", "relative_intensity": null, "raman_active": true, "kinetic_energy": "O 67%, Mn 21%"}, {"frequency_cm-1": 275, "symmetry": "Ag", "relative_intensity": null, "raman_active": true, "kinetic_energy": "O 76%"}, {"frequency_cm-1": 279, "symmetry": "Au", "relative_intensity": 6, "raman_active": false, "kinetic_energy": "O 69%"}, {"frequency_cm-1": 281, "symmetry": "Ag", "relative_intensity": null, "raman_active": true, "kinetic_energy": "O 68%"}, {"frequency_cm-1": 282, "symmetry": "Au", "relative_intensity": 2, "raman_active": false, "kinetic_energy": "O 72%"}, {"frequency_cm-1": 292, "symmetry": "Ag", "relative_intensity": null, "raman_active": true, "kinetic_energy": "O 58%, Ca 24%"}, {"frequency_cm-1": 295, "symmetry": "Au", "relative_intensity": 0, "raman_active": false, "kinetic_energy": "O 65%, Mn 18%"}, {"frequency_cm-1": 297, "symmetry": "Au", "relative_intensity": 9, "raman_active": false, "kinetic_energy": "O 54%, Ca 26%"}, {"frequency_cm-1": 305, "symmetry": "Au", "relative_intensity": 0, "raman_active": false, "kinetic_energy": "O 75%"}, {"frequency_cm-1": 311, "symmetry": "Ag", "relative_intensity": null, "raman_active": true, "kinetic_energy": "O 65%, Mn 19%"}, {"frequency_cm-1": 318, "symmetry": "Ag", "relative_intensity": null, "raman_active": true, "kinetic_energy": "O 89%"}, {"frequency_cm-1": 320, "symmetry": "Au", "relative_intensity": 10, "raman_active": false, "kinetic_energy": "O 69%"}, {"frequency_cm-1": 325, "symmetry": "Ag", "relative_intensity": null, "raman_active": true, "kinetic_energy": "O 79%"}, {"frequency_cm-1": 330, "symmetry": "Au", "relative_intensity": 1, "raman_active": false, "kinetic_energy": "O 80%"}, {"frequency_cm-1": 334, "symmetry": "Ag", "relative_intensity": null, "raman_active": true, "kinetic_energy": "O 83%"}, {"frequency_cm-1": 343, "symmetry": "Ag", "relative_intensity": null, "raman_active": true, "kinetic_energy": "O 75%, Si 15%"}, {"frequency_cm-1": 347, "symmetry": "Au", "relative_intensity": 2, "raman_active": false, "kinetic_energy": "O 81%"}, {"frequency_cm-1": 349, "symmetry": "Au", "relative_intensity": 0, "raman_active": false, "kinetic_energy": "O 84%"}, {"frequency_cm-1": 354, "symmetry": "Au", "relative_intensity": 0, "raman_active": false, "kinetic_energy": "O 69%, Si 24%"}, {"frequency_cm-1": 357, "symmetry": "Ag", "relative_intensity": null, "raman_active": true, "kinetic_energy": "O 79%"}, {"frequency_cm-1": 363, "symmetry": "Ag", "relative_intensity": null, "raman_active": true, "kinetic_energy": "O 78%"}, {"frequency_cm-1": 366, "symmetry": "Au", "relative_intensity": 5, "raman_active": false, "kinetic_energy": "O 84%"}, {"frequency_cm-1": 371, "symmetry": "Au", "relative_intensity": 2, "raman_active": false, "kinetic_energy": "O 76%, Si 19%"}, {"frequency_cm-1": 380, "symmetry": "Ag", "relative_intensity": null, "raman_active": true, "kinetic_energy": "O 73%, Si 21%"}, {"frequency_cm-1": 383, "symmetry": "Au", "relative_intensity": 7, "raman_active": false, "kinetic_energy": "O 84%"}, {"frequency_cm-1": 385, "symmetry": "Ag", "relative_intensity": null, "raman_active": true, "kinetic_energy": "O 72%, Si 22%"}, {"frequency_cm-1": 405, "symmetry": "Ag", "relative_intensity": null, "raman_active": true, "kinetic_energy": "O 89%"}, {"frequency_cm-1": 408, "symmetry": "Au", "relative_intensity": 7, "raman_active": false, "kinetic_energy": "O 85%"}, {"frequency_cm-1": 411, "symmetry": "Ag", "relative_intensity": null, "raman_active": true, "kinetic_energy": "O 71%, Si 23%"}, {"frequency_cm-1": 411, "symmetry": "Au", "relative_intensity": 3, "raman_active": false, "kinetic_energy": "O 70%, Si 25%"}, {"frequency_cm-1": 428, "symmetry": "Au", "relative_intensity": 0, "raman_active": false, "kinetic_energy": "O 73%, Si 24%"}, {"frequency_cm-1": 431, "symmetry": "Ag", "relative_intensity": null, "raman_active": true, "kinetic_energy": "O 76%, Si 19%"}, {"frequency_cm-1": 437, "symmetry": "Au", "relative_intensity": 53, "raman_active": false, "kinetic_energy": "O 75%, Si 22%"}, {"frequency_cm-1": 443, "symmetry": "Ag", "relative_intensity": null, "raman_active": true, "kinetic_energy": "O 76%, Si 20%"}, {"frequency_cm-1": 445, "symmetry": "Au", "relative_intensity": 38, "raman_active": false, "kinetic_energy": "O 76%, Si 21%"}, {"frequency_cm-1": 451, "symmetry": "Ag", "relative_intensity": null, "raman_active": true, "kinetic_energy": "O 75%, Si 24%"}, {"frequency_cm-1": 451, "symmetry": "Au", "relative_intensity": 3, "raman_active": false, "kinetic_energy": "O 86%"}, {"frequency_cm-1": 462, "symmetry": "Ag", "relative_intensity": null, "raman_active": true, "kinetic_energy": "O 74%, Si 23%"}, {"frequency_cm-1": 470, "symmetry": "Ag", "relative_intensity": null, "raman_active": true, "kinetic_energy": "O 75%, Si 22%"}, {"frequency_cm-1": 475, "symmetry": "Au", "relative_intensity": 2, "raman_active": false, "kinetic_energy": "O 78%, Si 20%"}, {"frequency_cm-1": 477, "symmetry": "Au", "relative_intensity": 18, "raman_active": false, "kinetic_energy": "O 73%, Si 25%"}, {"frequency_cm-1": 482, "symmetry": "Au", "relative_intensity": 4, "raman_active": false, "kinetic_energy": "O 64%, Si 32%"}, {"frequency_cm-1": 488, "symmetry": "Ag", "relative_intensity": null, "raman_active": true, "kinetic_energy": "O 87%"}, {"frequency_cm-1": 491, "symmetry": "Au", "relative_intensity": 6, "raman_active": false, "kinetic_energy": "O 83%, Si 17%"}, {"frequency_cm-1": 499, "symmetry": "Ag", "relative_intensity": null, "raman_active": true, "kinetic_energy": "O 69%, Si 27%"}, {"frequency_cm-1": 505, "symmetry": "Ag", "relative_intensity": null, "raman_active": true, "kinetic_energy": "O 69%, Si 29%"}, {"frequency_cm-1": 506, "symmetry": "Ag", "relative_intensity": null, "raman_active": true, "kinetic_energy": "O 78%, Si 18%"}, {"frequency_cm-1": 508, "symmetry": "Au", "relative_intensity": 4, "raman_active": false, "kinetic_energy": "O 69%, Si 26%"}, {"frequency_cm-1": 527, "symmetry": "Au", "relative_intensity": 3, "raman_active": false, "kinetic_energy": "O 75%, Si 23%"}, {"frequency_cm-1": 537, "symmetry": "Ag", "relative_intensity": null, "raman_active": true, "kinetic_energy": "O 75%, Si 22%"}, {"frequency_cm-1": 547, "symmetry": "Ag", "relative_intensity": null, "raman_active": true, "kinetic_energy": "O 77%, Si 20%"}, {"frequency_cm-1": 552, "symmetry": "Au", "relative_intensity": 8, "raman_active": false, "kinetic_energy": "O 75%, Si 19%"}, {"frequency_cm-1": 564, "symmetry": "Ag", "relative_intensity": null, "raman_active": true, "kinetic_energy": "O 69%, Si 29%"}, {"frequency_cm-1": 567, "symmetry": "Au", "relative_intensity": 7, "raman_active": false, "kinetic_energy": "O 73%, Si 25%"}, {"frequency_cm-1": 637, "symmetry": "Au", "relative_intensity": 2, "raman_active": false, "kinetic_energy": "O 54%, Si 46%"}, {"frequency_cm-1": 654, "symmetry": "Ag", "relative_intensity": null, "raman_active": true, "kinetic_energy": "O 60%, Si 40%"}, {"frequency_cm-1": 656, "symmetry": "Au", "relative_intensity": 13, "raman_active": false, "kinetic_energy": "O 67%, Si 32%"}, {"frequency_cm-1": 659, "symmetry": "Ag", "relative_intensity": null, "raman_active": true, "kinetic_energy": "O 66%, Si 33%"}, {"frequency_cm-1": 676, "symmetry": "Ag", "relative_intensity": null, "raman_active": true, "kinetic_energy": "O 54%, Si 45%"}, {"frequency_cm-1": 687, "symmetry": "Au", "relative_intensity": 2, "raman_active": false, "kinetic_energy": "O 61%, Si 39%"}, {"frequency_cm-1": 702, "symmetry": "Au", "relative_intensity": 1, "raman_active": false, "kinetic_energy": "Si 73%, O 27%", "motion": "stretches Si–O"}, {"frequency_cm-1": 713, "symmetry": "Ag", "relative_intensity": null, "raman_active": true, "kinetic_energy": "Si 68%, O 32%", "motion": "stretches Si–O"}, {"frequency_cm-1": 719, "symmetry": "Au", "relative_intensity": 5, "raman_active": false, "kinetic_energy": "Si 70%, O 30%", "motion": "stretches Si–O"}, {"frequency_cm-1": 734, "symmetry": "Ag", "relative_intensity": null, "raman_active": true, "kinetic_energy": "Si 67%, O 32%", "motion": "stretches Si–O"}, {"frequency_cm-1": 871, "symmetry": "Au", "relative_intensity": 24, "raman_active": false, "kinetic_energy": "O 69%, Si 31%", "motion": "stretches Si–O"}, {"frequency_cm-1": 876, "symmetry": "Ag", "relative_intensity": null, "raman_active": true, "kinetic_energy": "O 71%, Si 29%", "motion": "stretches Si–O"}, {"frequency_cm-1": 886, "symmetry": "Ag", "relative_intensity": null, "raman_active": true, "kinetic_energy": "O 73%, Si 27%", "motion": "stretches Si–O"}, {"frequency_cm-1": 886, "symmetry": "Au", "relative_intensity": 50, "raman_active": false, "kinetic_energy": "O 74%, Si 26%", "motion": "stretches Si–O"}, {"frequency_cm-1": 900, "symmetry": "Au", "relative_intensity": 28, "raman_active": false, "kinetic_energy": "O 68%, Si 32%", "motion": "stretches Si–O"}, {"frequency_cm-1": 913, "symmetry": "Ag", "relative_intensity": null, "raman_active": true, "kinetic_energy": "O 74%, Si 26%", "motion": "stretches Si–O"}, {"frequency_cm-1": 916, "symmetry": "Au", "relative_intensity": 57, "raman_active": false, "kinetic_energy": "O 71%, Si 29%", "motion": "stretches Si–O"}, {"frequency_cm-1": 917, "symmetry": "Ag", "relative_intensity": null, "raman_active": true, "kinetic_energy": "O 63%, Si 37%", "motion": "stretches Si–O"}, {"frequency_cm-1": 935, "symmetry": "Ag", "relative_intensity": null, "raman_active": true, "kinetic_energy": "O 68%, Si 32%", "motion": "stretches Si–O"}, {"frequency_cm-1": 938, "symmetry": "Au", "relative_intensity": 100, "raman_active": false, "kinetic_energy": "O 66%, Si 34%", "motion": "stretches Si–O"}, {"frequency_cm-1": 942, "symmetry": "Au", "relative_intensity": 31, "raman_active": false, "kinetic_energy": "O 68%, Si 31%", "motion": "stretches Si–O"}, {"frequency_cm-1": 972, "symmetry": "Au", "relative_intensity": 4, "raman_active": false, "kinetic_energy": "O 71%, Si 29%", "motion": "stretches Si–O"}, {"frequency_cm-1": 974, "symmetry": "Ag", "relative_intensity": null, "raman_active": true, "kinetic_energy": "O 69%, Si 31%", "motion": "stretches Si–O"}, {"frequency_cm-1": 982, "symmetry": "Ag", "relative_intensity": null, "raman_active": true, "kinetic_energy": "O 66%, Si 34%", "motion": "stretches Si–O"}, {"frequency_cm-1": 986, "symmetry": "Au", "relative_intensity": 4, "raman_active": false, "kinetic_energy": "O 77%, Si 23%", "motion": "stretches Si–O"}, {"frequency_cm-1": 990, "symmetry": "Ag", "relative_intensity": null, "raman_active": true, "kinetic_energy": "O 73%, Si 27%", "motion": "stretches Si–O"}, {"frequency_cm-1": 995, "symmetry": "Au", "relative_intensity": 30, "raman_active": false, "kinetic_energy": "O 69%, Si 30%", "motion": "stretches Si–O"}, {"frequency_cm-1": 996, "symmetry": "Ag", "relative_intensity": null, "raman_active": true, "kinetic_energy": "O 66%, Si 34%", "motion": "stretches Si–O"}, {"frequency_cm-1": 1000, "symmetry": "Ag", "relative_intensity": null, "raman_active": true, "kinetic_energy": "O 69%, Si 31%", "motion": "stretches Si–O"}, {"frequency_cm-1": 1010, "symmetry": "Au", "relative_intensity": 48, "raman_active": false, "kinetic_energy": "O 60%, Si 40%", "motion": "stretches Si–O"}, {"frequency_cm-1": 1010, "symmetry": "Ag", "relative_intensity": null, "raman_active": true, "kinetic_energy": "O 72%, Si 28%", "motion": "stretches Si–O"}, {"frequency_cm-1": 1015, "symmetry": "Au", "relative_intensity": 10, "raman_active": false, "kinetic_energy": "O 63%, Si 37%", "motion": "stretches Si–O"}, {"frequency_cm-1": 1024, "symmetry": "Ag", "relative_intensity": null, "raman_active": true, "kinetic_energy": "O 62%, Si 38%", "motion": "stretches Si–O"}, {"frequency_cm-1": 1032, "symmetry": "Au", "relative_intensity": 20, "raman_active": false, "kinetic_energy": "O 73%, Si 27%", "motion": "stretches Si–O"}, {"frequency_cm-1": 1041, "symmetry": "Ag", "relative_intensity": null, "raman_active": true, "kinetic_energy": "O 62%, Si 38%", "motion": "stretches Si–O"}, {"frequency_cm-1": 1046, "symmetry": "Au", "relative_intensity": 27, "raman_active": false, "kinetic_energy": "O 70%, Si 30%", "motion": "stretches Si–O"}, {"frequency_cm-1": 1050, "symmetry": "Ag", "relative_intensity": null, "raman_active": true, "kinetic_energy": "O 65%, Si 35%", "motion": "stretches Si–O"}, {"frequency_cm-1": 1056, "symmetry": "Au", "relative_intensity": 57, "raman_active": false, "kinetic_energy": "O 59%, Si 41%", "motion": "stretches Si–O"}, {"frequency_cm-1": 1085, "symmetry": "Ag", "relative_intensity": null, "raman_active": true, "kinetic_energy": "O 83%, Si 17%", "motion": "stretches Si–O"}, {"frequency_cm-1": 1100, "symmetry": "Au", "relative_intensity": 12, "raman_active": false, "kinetic_energy": "O 77%, Si 23%", "motion": "stretches Si–O"}]}, "ground_state": {"method": "r²SCAN+U", "program": "dft", "energy_above_hull_meV_per_atom": 0, "magnetic_order": "ferrimagnetic"}, "notes_on_the_results": {"notes": ["The Born charges, as means over directions and each element's atoms, are 2.45 for Ca, 2.36 for Mn, 3.22 for Si and −1.87 for O. A line's dipole needn't follow from the mean Born charges, since their principal values run from −3.01 to −1.06 for O."]}, "run_times": {"this_property": ["r²SCAN+U finite-difference Γ-point phonons with their ground state (50 atoms, 18 k-points, spin-polarised): 94 min on 16 vCPUs (AMD EPYC).", "r²SCAN+U single point with Berry-phase polarisation, 301 runs (50 atoms, 24 k-points, spin-polarised): 27 to 47 s each on 16 vCPUs (AMD EPYC), summing to 3.1 h.", "HSE06 single point (50 atoms, 6 k-points, spin-polarised): 82 s on 16 vCPUs (AMD EPYC).", "HSE06 DFPT permittivity and Born charges with their ground state (50 atoms, 6 k-points, further k-points of its own for the field's response, spin-polarised): 12 min on 32 vCPUs (AMD EPYC).", "Together these used 81 vCPU-hours."]}}